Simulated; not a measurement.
{"formula": "Tl2PuO4", "space_group": "C2/m", "property": "phonon spectrum", "method": {"name": "harmonic phonons by finite displacements in r²SCAN", "program": "The DFT code for the forces and phonopy 4.13 for the interpolation, with our own scripts for the force constants and sums", "known_error": "Our tests against measurement had no spectrum whose electrons changed their state."}, "notes": ["Wavevectors q are in the reciprocal axes of the conventional cell.", "The vibrations are calculated without spin–orbit coupling, which can shift them with such heavy atoms.", "We haven't tested the vibrations of any compound of Np, Pu, Am or Cm against measurement.", "The remaining notes are on the crystal's structure and ground state.", "A partly filled 5f shell has several states in r²SCAN, and a calculation can end in one that is up to 0.1 eV per atom above the lowest, with another gap and another ranking of the magnetic orders. An order of the 5f electrons can distort a crystal far more here than it really does: in our tests it strained a cubic one by 3.5%.", "r²SCAN puts the filled 5f levels of plutonium too high and the empty ones too low, so the real gap may be much wider than r²SCAN's, as it was by 1.5 to 2 eV in our tests of three dioxides.", "With spin–orbit coupling a gap in r²SCAN is usually too narrow, so it needn't be nearer the real one than the gap without.", "r²SCAN can choose the wrong magnetic order, or give one to a crystal that really has none."], "caution": "Some of these results are doubtful; see the notes after them.", "values": {"has_imaginary_modes": null, "highest_frequency_cm-1": null, "mean_frequency_cm-1": null, "zero_point_energy_meV_per_atom": null, "vibrational_entropy_J_per_K_mol_atoms": null, "isochoric_heat_capacity_J_per_K_mol_atoms": null}, "structure": {"cell": {"a": 13.778, "b": 4.401, "c": 4.383, "beta": 101.13}, "sites": [["Tl", "4i", 0.3554, 0, 0.3934], ["Pu", "2a", 0, 0, 0], ["O", "2b", 0, 0.5, 0], ["O", "2c", 0, 0, 0.5], ["O", "4i", 0.1363, 0, 0.0645]], "relaxed_in": "r²SCAN", "starting_structure": "a calculated one, made by putting other elements into a structure from the Materials Project or the Crystallography Open Database and relaxing it with the learned potential PET-OMat"}, "ground_state": {"method": "r²SCAN", "program": "dft", "energy_above_hull_meV_per_atom": 64, "magnetic_order": "antiferromagnetic"}, "notes_on_the_results": {"notes": ["The spectrum isn't settled, since shifts of the atoms by about 0.003 Å changed the energy or the moments by more than harmonic forces allow.", "So the following numbers, which the forces give all the same, don't count as values. They may be far off, and show neither that the crystal is stable nor that it would distort. They were found by frozen waves at 6 distinct wavevectors, interpolated by phonopy from a superlattice that is at least 8 Å across. The lowest mode is 892i cm⁻¹ at q = (1/2, 1/2, 0).", "At Γ the optical modes are at 67i, 35, 35, 40, 41, 59, 67, 158, 165, 209, 228, 261, 287, 301, 448, 455, 652 and 720 cm⁻¹. That is without the field of a longitudinal wave, with which the highest is 777 cm⁻¹. No mode elsewhere is higher.", "On the zone's boundary, where a wave doubles the cell, the lowest mode at each point is 892i cm⁻¹ at q = (1/2, 1/2, 0), 759i cm⁻¹ at q = (1, 0, 1/2), 735i cm⁻¹ at q = (0, 0, 1/2), 706i cm⁻¹ at q = (1/2, 1/2, 1/2) and 64i cm⁻¹ at q = (1, 0, 0).", "With every imaginary mode, which is 12.1% of all, taken as a real one of the same size, the sums over the zone give a mean frequency of 252 cm⁻¹, a zero-point energy of 46.9 meV per atom, and at 298 K an entropy of 35.1 and a heat capacity of 21.0 J/(K·mol of atoms). The lowest gap in the spectrum runs from 560 to 652 cm⁻¹.", "The remaining notes are on the crystal's structure and ground state.", "The crystal's relaxation began in space group I4/mmm with 7 atoms in the primitive cell, and didn't keep that symmetry.", "The ground state's moments on plutonium are the spins alone, without the orbital moments that spin–orbit coupling brings. The real moments on plutonium, and their order, may be quite different, or they may vanish."]}, "run_times": {"this_property": ["r²SCAN single point, 71 runs (spin-polarised): from 54 s (14 atoms, 240 k-points) to 56 min (28 atoms, 120 k-points) on 16 vCPUs, summing to 26 h.", "PBEsol+U single point, 4 runs (14 atoms, spin-polarised): from 7 s (24 k-points, light settings) to 34 s (36 k-points) on 4 vCPUs (Intel Xeon), summing to 83 s.", "PBEsol+U single point (14 atoms, 192 k-points, spin-polarised): 24 s on 16 vCPUs (Intel Xeon).", "PBEsol+U search for the lowest filling of the orbitals, 2 runs (14 atoms, spin-polarised, light settings): 8 s (16 k-points) and 42 s (10 k-points) on 4 vCPUs (Intel Xeon).", "PBEsol+U relaxation, 2 runs (14 atoms, spin-polarised): 56 s (200 k-points, 2 steps) and 2.0 min (80 k-points, 15 steps) on 16 vCPUs (Intel Xeon).", "PBEsol+U single point with band energies, 3 runs (14 atoms, 200 k-points, spin-polarised): from 15 s (bands at 157 k-points) to 21 s (bands at 36 k-points) on 16 vCPUs, summing to 56 s.", "PBEsol+U DFPT permittivity and Born charges with their ground state (14 atoms, 108 k-points, 432-point k-mesh for the field's response in a reduced basis, spin-polarised): 3.0 min on 32 vCPUs (Intel Xeon).", "phonopy, phonon spectrum and thermal properties from given force constants (7 atoms): 4 s on 4 vCPUs (AMD EPYC).", "Together these used 417 vCPU-hours."]}}